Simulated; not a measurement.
{"formula": "FeCo2Pt6", "space_group": "C2/m", "property": "Bader charges", "method": {"name": "r²SCAN, with Bader's analysis of the density", "program": "our DFT code", "known_error": "In our tests on over 100 crystals, our DFT code's and VASP's mean charges of an element differed by 0.01 e in the median, and by about 0.3 e at most, in perchlorates, where our DFT code's match a calculation with all the electrons."}, "notes": ["Sites are numbered by element in the order of the structure's list, and are given only where an element's atoms differ by 0.05 e or more.", "A Bader charge is not an oxidation state: in a salt it's usually smaller, and in an alloy it also counts how the atoms share the space.", "Our own script averages the atoms' charges, and gives any maximum of the density on a bond between two like atoms of a non-metal or metalloid to those atoms.", "Electrons between the atoms, as in an electride, count as an atom's unless the density has a maximum there.", "The values leave out spin–orbit coupling.", "The remaining notes are on the crystal's structure and ground state.", "r²SCAN puts the magnetic metals Cr, Fe and Co too low in energy beside many of their compounds, so one that has been made can seem unstable, most of all where that element is among its competing phases.", "r²SCAN can give a metal moments that are too large, or that the real one lacks, and can choose the wrong order."], "caution": "The crystal's structure or ground state is in some doubt; see the notes after the results.", "values": {"mean_charges_e": {"Fe": 0.91, "Co": 0.63, "Pt": -0.36}, "charges_of_unlike_sites_e": {"Pt1": -0.35, "Pt2": -0.2, "Pt3": -0.54}, "mean_basin_volumes_Å3": {"Fe": 9.7, "Co": 10.1, "Pt": 16.4}}, "structure": {"cell": {"a": 8.561, "b": 3.867, "c": 8.148, "beta": 108.13}, "sites": [["Fe", "2a", 0, 0, 0], ["Co", "4i", 0.3323, 0, 0.7802], ["Pt", "4i", -0.0003, 0, 0.6793], ["Pt", "4i", 0.3333, 0, 0.4455], ["Pt", "4i", 0.3371, 0, 0.1031]], "relaxed_in": "r²SCAN", "starting_structure": "a calculated one from the Alexandria database"}, "ground_state": {"method": "r²SCAN", "program": "our DFT code", "energy_above_hull_meV_per_atom": 43, "magnetic_order": "ferromagnetic"}, "notes_on_the_results": {"notes": ["The remaining notes are on the crystal's structure and ground state.", "The crystal lies 43 meV per atom above another structure of this formula, one built by analogy with a form of Co₂NiPt₆, in space group Fmmm."]}, "run_times": {"this_property": ["Our DFT code, r²SCAN single point with Bader charges (9 atoms, 784 k-points, spin-polarised): 4.0 min on 16 vCPUs (Intel Xeon)."]}}